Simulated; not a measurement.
{"formula": "Mg4Pd15Sb", "space_group": "P4/mmm", "property": "relaxed structure and formation energy", "method": {"name": "r²SCAN", "program": "dft", "known_error": "On alloys and other crystals with few anions or none in our tests, it missed measured formation enthalpies by 0.05 eV per atom and volumes by 1.5% on average. Its competing phases and elements may have used any of our builds. Put on one zero, their energies agreed within 0.13 meV per atom in nine of ten, but about one magnetic run in fifty ended in another state."}, "notes": ["A learned potential took the relaxation's first steps, and DFT finished it. No distortion of lower symmetry was looked for, except any that an order of spins or orbitals brings, so the crystal may be unstable against one.", "The values with spin–orbit coupling rest on a further run, with no atom moved. All the others leave it out.", "The hull is built from a list of measured and predicted phases of these elements, in the same method. Most of those were relaxed by a learned potential and then loosely by DFT, which in a few left the potential's cell as it was.", "In our tests the cohesive energies of 22 transition metals missed by 0.4 eV per atom on average, and a compound carries its elements' errors in proportion.", "The states at the Fermi level are averaged over about 0.1 eV.", "A label such as Mg1 counts that element's sites, in the structure's order.", "The formation energy is relative to hcp Mg, fcc Pd (ferromagnetic in r²SCAN, unlike the real metal; the moments lower that metal by about 10 meV per Pd atom) and rhombohedral Sb.", "Our list of phases has no other structure of this formula, so none was compared."], "structure": {"cell": {"a": 3.96, "c": 19.64}, "sites": [["Mg", "2g", 0, 0, 0.2034], ["Mg", "2g", 0, 0, 0.4006], ["Pd", "1c", 0.5, 0.5, 0], ["Pd", "2e", 0, 0.5, 0.5], ["Pd", "2h", 0.5, 0.5, 0.2028], ["Pd", "2h", 0.5, 0.5, 0.4015], ["Pd", "4i", 0, 0.5, 0.1025], ["Pd", "4i", 0, 0.5, 0.3024], ["Sb", "1a", 0, 0, 0]], "relaxed_in": "r²SCAN", "before_relaxation": {"source": "a calculated one from the Alexandria database", "space_group": "P4/mmm", "cell": {"a": 3.998, "c": 19.815}, "sites": [["Mg", "2g", 0, 0, 0.2035], ["Mg", "2g", 0, 0, 0.4008], ["Pd", "1c", 0.5, 0.5, 0], ["Pd", "2e", 0, 0.5, 0.5], ["Pd", "2h", 0.5, 0.5, 0.2024], ["Pd", "2h", 0.5, 0.5, 0.4013], ["Pd", "4i", 0, 0.5, 0.1023], ["Pd", "4i", 0, 0.5, 0.3022], ["Sb", "1a", 0, 0, 0]]}}, "values": {"formation_energy_eV_per_atom": -0.453, "energy_above_hull_meV_per_atom": 11, "cohesive_energy_eV_per_atom": 4.0, "band_gap_eV": 0.0, "states_at_fermi_level_per_eV_per_atom": 0.77, "unenhanced_sommerfeld_coefficient_mJ_per_K2_per_mol_of_atoms": 1.81, "density_g_per_cm3": 9.79, "volume_Å3_per_atom": 15.4, "magnetic_order": "none", "formation_energy_with_spin_orbit_eV_per_atom": -0.449, "band_gap_with_spin_orbit_eV": 0.0, "states_at_fermi_level_with_spin_orbit_per_eV_per_atom": 0.76, "dimensions_of_bonding": 3, "is_polar": false, "nearest_neighbours_Å": {"Mg–Pd": 2.76, "Pd–Pd": 2.77, "Pd–Sb": 2.8}, "neighbours": {"Mg1 and Mg2": "12 Pd at 2.76 to 2.80 Å [cuboctahedron]", "Pd1": "4 Sb at 2.80 Å and 8 Pd at 2.82 Å [cuboctahedron]", "Pd2, Pd3 and Pd4": "8 Pd at 2.77 to 2.80 Å and 4 Mg at 2.78 to 2.80 Å [cuboctahedron]", "Pd5": "8 Pd (2 at 2.79, 4 at 2.80 and 2 at 2.82 Å), 2 Mg at 2.80 Å and 2 Sb at 2.82 Å [cuboctahedron]", "Pd6": "4 Mg (2 at 2.76 and 2 at 2.77 Å) and 8 Pd (4 at 2.78 and 4 at 2.80 Å) [cuboctahedron]", "Sb": "12 Pd (4 at 2.80 and 8 at 2.82 Å) [cuboctahedron]"}, "shortest_distances_of_other_pairs_Å": {"Mg–Mg": 3.87, "Sb–Sb": 3.96, "Mg–Sb": 4.0}, "lowest_mixture_of_other_formulas": [{"formula": "MgPd3", "space_group": "I4/mmm", "share_of_atoms": 0.667, "formation_energy_eV_per_atom": -0.471, "structure_is_from": "the Materials Project"}, {"formula": "MgPd5Sb", "space_group": "P4/mmm", "share_of_atoms": 0.233, "formation_energy_eV_per_atom": -0.508, "structure_is_by_analogy": true}, {"formula": "Pd5Sb", "space_group": "C2/m", "share_of_atoms": 0.1, "formation_energy_eV_per_atom": -0.315, "structure_is_by_analogy": true}], "energy_above_that_mixture_meV_per_atom": 11}, "notes_on_the_results": {"notes": ["The relaxed crystal is itself among the listed phases, one from Alexandria.", "No lower state came from starting with parallel or opposed spins."]}, "run_times": {"relaxation_and_ground_state": ["The learned potential PET-MAD, first guess at the structure, which DFT may not use (20 atoms): 15 s on 4 vCPUs (AMD EPYC).", "r²SCAN single point, 18 runs (20 atoms): from 24 s (100 k-points, light settings) to 87 s (100 k-points, spin-polarised, light settings) on 4 vCPUs (Intel Xeon), summing to 14 min.", "r²SCAN single point, 5 runs (20 atoms): from 22 s to 40 s (both of those: 100 k-points, spin-polarised, light settings) on 16 vCPUs (Intel Xeon), summing to 2.7 min.", "r²SCAN relaxation (20 atoms, 128 k-points, 4 steps): 14 s on 16 vCPUs (Intel Xeon).", "r²SCAN single point with band energies (20 atoms, 144 k-points, bands at 96 k-points): 26 s on 16 vCPUs (Intel Xeon).", "r²SCAN single point with density of states (20 atoms, 98 k-points, 784-point k-mesh for the density of states): 37 s on 16 vCPUs (Intel Xeon).", "r²SCAN+SOC single point with density of states (20 atoms, 98 k-points, 784-point k-mesh for the density of states): 1.8 min on 16 vCPUs (Intel Xeon).", "Together these used 2.5 vCPU-hours."]}}